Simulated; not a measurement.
{"formula": "C13H14CdCl2N2", "space_group": "P2/c", "property": "relaxed structure and formation energy", "method": {"name": "r²SCAN+rVV10", "program": "dft", "known_error": "On molecular and organic crystals with hydrogen in our tests, none with a Hubbard U, it put 14 formation energies 0.1 eV per atom below their measured enthalpies, and made volumes 5% too small, on average. Its competing phases and elements may have used any of our builds. Put on one zero, their energies agreed within 0.13 meV per atom in nine of ten, but about one magnetic run in fifty ended in another state."}, "notes": ["The hull is built from a list of measured and predicted phases of these elements, in the same method. Most of those were relaxed by a learned potential and then loosely by DFT, which in a few left the potential's cell as it was.", "The formation energy leaves out zero-point energy, which matters with so much hydrogen, and in our tests those of compounds rich in N–H bonds lay 0.06 to 0.19 eV per atom below their measured enthalpies.", "An organic compound can lie far above the hull and still keep, since its bonds change only over high barriers.", "The groups are judged by their atoms' distances, and leave out bonds to metals.", "A label such as H1 counts that element's sites, in the structure's order.", "The formation energy is relative to N₂ molecules, H₂ molecules, hcp Cd, graphite and Cl₂ molecules.", "Our list of phases has no other structure of this formula, so none was compared.", "The gap in r²SCAN+rVV10 is typically 20 to 30% too narrow, by our tests."], "structure": {"cell": {"a": 13.429, "b": 4.2, "c": 12.001, "beta": 109.1}, "sites": [["N", "4g", 0.1489, 0.2122, 0.203], ["H", "4g", 0.1197, 0.2946, 0.1184], ["H", "4g", 0.1728, 0.4044, 0.2571], ["H", "4g", 0.1901, 0.0957, 0.5308], ["H", "4g", 0.2928, 0.0291, 0.4051], ["H", "4g", 0.339, 0.4617, 0.5509], ["H", "4g", 0.4444, 0.3245, 0.9249], ["H", "4g", 0.4833, 0.2295, 0.173], ["Cd", "2e", 0, 0.0804, 0.25], ["C", "2f", 0.5, 0.3848, 0.25], ["C", "4g", 0.2336, 0.0034, 0.7159], ["C", "4g", 0.2464, 0.1458, 0.6169], ["C", "4g", 0.3038, 0.0756, 0.8273], ["C", "4g", 0.331, 0.3488, 0.6289], ["C", "4g", 0.3886, 0.2763, 0.8379], ["C", "4g", 0.4045, 0.4131, 0.739], ["Cl", "4g", 0.0746, 0.3736, 0.9]], "relaxed_in": "r²SCAN+rVV10", "before_relaxation": {"source": "a measured one from the Crystallography Open Database", "space_group": "P2/c", "cell": {"a": 13.388, "b": 4.293, "c": 12.252, "beta": 108.27}, "sites": [["N", "4g", 0.1425, 0.203, 0.202], ["H", "4g", 0.1192, 0.2618, 0.1278], ["H", "4g", 0.1673, 0.3754, 0.2434], ["H", "4g", 0.1969, 0.1078, 0.5475], ["H", "4g", 0.2902, 0.0254, 0.3878], ["H", "4g", 0.3393, 0.4296, 0.5676], ["H", "4g", 0.4333, 0.2915, 0.9066], ["H", "4g", 0.4871, 0.2804, 0.183], ["Cd", "2e", 0, 0.0428, 0.25], ["C", "2f", 0.5, 0.4133, 0.25], ["C", "4g", 0.2304, 0.0011, 0.7149], ["C", "4g", 0.2449, 0.1421, 0.62], ["C", "4g", 0.3007, 0.0622, 0.8228], ["C", "4g", 0.3307, 0.3348, 0.6323], ["C", "4g", 0.3863, 0.2532, 0.8338], ["C", "4g", 0.4038, 0.3895, 0.7384], ["Cl", "4g", 0.0761, 0.3747, 0.899]]}}, "values": {"formation_energy_eV_per_atom": -0.201, "energy_above_hull_meV_per_atom": 133, "cohesive_energy_eV_per_atom": 4.78, "band_gap_eV": 3.1, "gap_is_direct": false, "least_direct_gap_eV": 3.45, "density_g_per_cm3": 1.98, "volume_Å3_per_atom": 9.99, "magnetic_order": "none", "covalent_groups_of_non_metals_per_formula_unit": {"C13H14N2": 1}, "dimensions_of_bonding": 2, "is_polar": false, "nearest_neighbours_Å": {"N–H": 1.02, "H–C": 1.08, "C–C": 1.39, "N–Cd": 2.32, "H–Cl": 2.51}, "neighbours": {"N": "2 H at 1.02 Å (108° apart), 1 C at 1.42 Å and 1 Cd at 2.32 Å (C–N–Cd 123°)", "H1 and H2": "1 N at 1.02 Å, facing 1 Cl at 2.51 to 2.65 Å (N–H···Cl 125 to 165°)", "H3, H4, H5, H6 and H7": "1 C at 1.08 to 1.09 Å", "Cd": "2 N at 2.32 Å (152° apart) and 4 Cl (2 at 2.59 and 2 at 2.89 Å) [CdN₂Cl₄ octahedron, uneven bonds, angles 75 to 100°]", "C1": "2 H at 1.09 Å (107° apart) and 2 C at 1.51 Å (C–C–C 111°)", "C2": "2 C at 1.39 Å and 1 N at 1.42 Å", "C3, C4, C5 and C6": "1 H at 1.08 to 1.09 Å and 2 C at 1.39 to 1.40 Å (C–C–C 120 to 121°)", "C7": "3 C (1 at 1.39, 1 at 1.40 and 1 at 1.51 Å)", "Cl": "1 H at 2.51 Å (bonded to another atom) and 2 Cd at 2.59 and 2.89 Å (Cd–Cl–Cd 100°)"}, "lowest_mixture_of_other_formulas": [{"formula": "Cd(NH3)2Cl2", "space_group": "C2/m", "share_of_atoms": 0.344, "formation_energy_eV_per_atom": -0.738, "structure_is_from": "the Materials Project"}, {"formula": "C", "share_of_atoms": 0.344}, {"formula": "CH4", "space_group": "I-43m", "share_of_atoms": 0.312, "formation_energy_eV_per_atom": -0.258, "structure_is_from": "the Materials Project"}], "energy_above_that_mixture_meV_per_atom": 133}, "measured": ["Measured at an unlisted temperature: a = 13.388 Å, b = 4.293 Å, c = 12.252 Å and β = 108.27° (Carlucci et al., CrystEngComm, 2006; COD 7203456). The relaxed volume is 4.3% smaller. In the measured cell, the relaxed fractional coordinates put every atom but H within 0.17 Å of its measured place, and every H within 0.27 Å. A measured place of H is often rough, above all where it was found with X-rays, which hardly see H and put it too near the atom that it is bonded to. One Cd atom's 2 nearest Cl in the measured crystal lie at a mean of 2.53 Å, and in the relaxed one the same atoms lie at a mean of 2.59 Å. Either the calculation or the measurement may be at fault, since published coordinates are often much less sure than the cell."], "notes_on_the_results": {"notes": ["DFT reaches this structure both by itself and after a learned potential has taken the relaxation's first steps. No distortion of lower symmetry was looked for, except any that an order of spins or orbitals brings, so the crystal may be unstable against one.", "Through its 2 N and 4 Cl, Cd shares edges with 2 Cd. That count leaves out C.", "The strongest bonds, judged by their lengths, form layers, and the shortest contact between those is H–H at 2.37 Å. Between atoms other than H it is C–Cl at 3.50 Å.", "No moments survive from a start with parallel spins.", "The band gap is indirect, from the zone-boundary point k = (0.5, 0.5, 0) to Γ. The least direct gap lies at a point near k = (0.17, 0.5, −0.17). Here k is in the reciprocal axes of the conventional cell."]}, "run_times": {"relaxation_and_ground_state": ["The learned potential PET-MAD, first guess at the structure, which DFT may not use (64 atoms): 35 s on 4 vCPUs (AMD EPYC).", "r²SCAN+rVV10 single point, 2 runs (64 atoms, 18 k-points, spin-polarised): 13 to 16 s each on 16 vCPUs (AMD EPYC).", "r²SCAN+rVV10 relaxation, 4 runs (64 atoms): from 19 s (15 k-points, 7 steps) to 34 s (18 k-points, 12 steps) on 16 vCPUs (AMD EPYC), summing to 99 s.", "r²SCAN+rVV10 single point with band energies, 3 runs (64 atoms, 18 k-points): from 11 s (bands at 10 k-points) to 30 s (bands at 56 k-points) on 16 vCPUs (AMD EPYC), summing to 64 s.", "Together these used 54 vCPU-minutes."]}}